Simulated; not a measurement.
{"material": "Al₃Sc(111) on Sn-ended Ti₂SnC(0001) (211 MAX structure)", "family": "metal films on conducting carbides and nitrides", "design": {"metal": "Al3Sc(111)", "substrate": "Ti2SnC(0001):Sn"}, "interface": "Al₃Sc(111) on Sn-ended Ti₂SnC(0001) (211 MAX structure)", "metal_structure": "L1₂", "model": "A clean film on a clean face, at 0 K. It is strained to a common cell with at least six of its atoms to a layer, and never to a smaller one or a multiple of that, even where the two lattices match, so it usually meets the face at many different sites. The work of adhesion is the work to part them, or twice the metal's surface energy if that is less. The contact angle follows from it by the Young–Dupré equation.", "method": "r²SCAN+rVV10 with PAW at 450 eV, in the DFT code. The learned potential PET-MAD searched for the face's reconstruction and the film's placing, and DFT relaxed the lowest that it found, with the ceramic's lower half held and the film's outer layers rigid. There is no dipole correction. Each material's crystal and surface energy, and an insulator's band edges, were calculated once beforehand, and aren't among this design's timed runs.", "check_against_measurements": {"summary": "The work of adhesion was compared with published wetting, mostly read at second hand (Samsonov 1980, Xiao 1996, Nicholas 1998, Frage 2002, and others). Nearly all is of liquid drops, whose works were divided by 0.78, the median ratio of the liquids' measured tensions to the calculated surface energies. Only six pairs on these crystals were scored, too few for a verdict. Changes between Ag, Cu, Co and Ni on TiN were 0.89 J/m² off, against 1.68 for predicting none. The one change of substrate was 2.7 J/m² off, against a single doubtful angle for Co on ZrN, so the least change is supported only for a change of metal. On TiN and TiC, Ag, Cu, Co and Sn came out 0.5 to 1.2 J/m² too high. Pairs that reacted in the laboratory or were disputed were left out, though some are allowed here, such as Co on TiC. The angle was not scored, and the height is unchecked. Those six are all on the rock salt structure. Two that were found later, Cu on Mo₂C and Ag on Ti₂SnC, were missed by 0.1 and 0.2 J/m². The second was calculated to wet fully, so its value is just twice silver's surface energy. The other structures are unchecked, as are films of Sb, Bi and compounds.", "properties": {"work of adhesion": {"bar": "missed, with an error in a change of 1.30 J/m² where at most 0.45 was allowed, on 4 independent changes where 8 were needed", "least_change_taken_as_resolved": "1.5 J/m²"}}}, "warnings": ["This face's ending names its highest atoms, or an ionic crystal's highest cation, which needn't make up its whole outer plane.", "The film is perfectly ordered, and none of its elements is let gather at a face. Its contact angle is only formal."], "work_of_adhesion_J_per_m2": 1.82, "work_to_part_J_per_m2": 1.82, "work_to_part_before_sides_relax_J_per_m2": 2.04, "work_to_part_by_PET_MAD_J_per_m2": 1.6, "given_back_as_sides_relax_J_per_m2": {"film": 0.1, "ceramic": 0.12}, "contact_angle_degrees": 78, "metal_surface_energy_J_per_m2": 1.5, "ceramic_surface_energy_mean_of_both_faces_J_per_m2": 2.21, "first_layer_above_highest_ceramic_atom_angstrom": 2.63, "first_layer_to_nearest_ceramic_atom": {"Al–Ti": {"least_angstrom": 5.04, "mean_angstrom": 5.16, "film_atoms": 12, "film_atoms_near_the_least": 12, "near_means_within_angstrom": 0.35}, "Al–C": {"least_angstrom": 6.13, "mean_angstrom": 6.24, "film_atoms": 12, "film_atoms_near_the_least": 12, "near_means_within_angstrom": 0.35}, "Al–Sn": {"least_angstrom": 2.77, "mean_angstrom": 2.95, "film_atoms": 12, "film_atoms_near_the_least": 12, "near_means_within_angstrom": 0.35}, "Sc–Ti": {"least_angstrom": 5.03, "mean_angstrom": 5.1, "film_atoms": 4, "film_atoms_near_the_least": 4, "near_means_within_angstrom": 0.35}, "Sc–C": {"least_angstrom": 6.02, "mean_angstrom": 6.21, "film_atoms": 4, "film_atoms_near_the_least": 4, "near_means_within_angstrom": 0.35}, "Sc–Sn": {"least_angstrom": 2.89, "mean_angstrom": 2.95, "film_atoms": 4, "film_atoms_near_the_least": 4, "near_means_within_angstrom": 0.35}}, "in_the_top_angstrom_of_a_cell_of_the_bare_face": "1 Sn", "area_angstrom2": 112.1, "film_principal_strains": [-0.0138, -0.0138], "angle_as_laid_between_film_shortest_in_plane_bond_and_face_shortest_repeat_degrees": 13.9, "k_mesh": [3, 3, 1], "crystals": ["Ti₂SnC is indexed in P63/mmc, with a = 3.156 Å, c = 13.692 Å, as DFT relaxed it. It started from the Materials Project's entry mp-3871, which PET-MAD relaxed first.", "Al₃Sc is indexed in Pm-3m, with a = 4.079 Å, as DFT relaxed it. It started from the Materials Project's entry mp-2121, which PET-MAD relaxed first."], "structure_relaxed_by_PET_MAD": {"cell_angstrom": [[-3.156, 10.933, 0.0], [-7.89, -8.2, 0.0], [0.0, 0.0, 32.22]], "elements": ["Ti", "Ti", "Ti", "Ti", "Ti", "Ti", "Ti", "Ti", "Ti", "Ti", "Ti", "Ti", "Ti", "C", "C", "C", "C", "C", "C", "C", "C", "C", "C", "C", "C", "C", "Ti", "Ti", "Ti", "Ti", "Ti", "Ti", "Ti", "Ti", "Ti", "Ti", "Ti", "Ti", "Ti", "Sn", "Sn", "Sn", "Sn", "Sn", "Sn", "Sn", "Sn", "Sn", "Sn", "Sn", "Sn", "Sn", "Ti", "Ti", "Ti", "Ti", "Ti", "Ti", "Ti", "Ti", "Ti", "Ti", "Ti", "Ti", "Ti", "C", "C", "C", "C", "C", "C", "C", "C", "C", "C", "C", "C", "C", "Ti", "Ti", "Ti", "Ti", "Ti", "Ti", "Ti", "Ti", "Ti", "Ti", "Ti", "Ti", "Ti", "Sn", "Sn", "Sn", "Sn", "Sn", "Sn", "Sn", "Sn", "Sn", "Sn", "Sn", "Sn", "Sn", "Al", "Al", "Al", "Al", "Al", "Al", "Al", "Al", "Al", "Al", "Al", "Al", "Sc", "Sc", "Sc", "Sc", "Al", "Al", "Al", "Al", "Al", "Al", "Al", "Al", "Al", "Al", "Al", "Al", "Sc", "Sc", "Sc", "Sc", "Al", "Al", "Al", "Al", "Al", "Al", "Al", "Al", "Al", "Al", "Al", "Al", "Sc", "Sc", "Sc", "Sc", "Al", "Al", "Al", "Al", "Al", "Al", "Al", "Al", "Al", "Al", "Al", "Al", "Sc", "Sc", "Sc", "Sc"], "positions_angstrom": [[-6.312, -3.644, 5.5], [-7.89, -0.911, 5.5], [-9.468, 1.822, 5.5], [-4.734, -0.911, 5.5], [-6.312, 1.822, 5.5], [-7.89, 4.556, 5.5], [-3.156, 1.822, 5.5], [-4.734, 4.556, 5.5], [-6.312, 7.289, 5.5], [-7.89, -6.378, 5.5], [-1.578, 4.556, 5.5], [-3.156, 7.289, 5.5], [-1.578, -0.911, 5.5], [-6.312, -5.466, 6.545], [-7.89, -2.733, 6.545], [-9.468, 0.0, 6.545], [-4.734, -2.733, 6.545], [-6.312, 0.0, 6.545], [-7.89, 2.733, 6.545], [-3.156, 0.0, 6.545], [-4.734, 2.733, 6.545], [-6.312, 5.467, 6.545], [-11.046, 2.733, 6.545], [-1.578, 2.733, 6.545], [-3.156, 5.467, 6.545], [-4.734, 8.2, 6.545], [-4.734, -4.555, 7.696], [-6.312, -1.822, 7.696], [-7.89, 0.912, 7.696], [-3.156, -1.822, 7.696], [-4.734, 0.912, 7.696], [-6.312, 3.645, 7.696], [-1.578, 0.912, 7.696], [-3.156, 3.645, 7.696], [-4.734, 6.378, 7.696], [-9.468, 3.645, 7.696], [-7.89, -4.555, 7.696], [-9.468, -1.822, 7.696], [-3.156, 9.111, 7.696], [-6.312, -3.644, 10.012], [-7.89, -0.911, 10.012], [-9.468, 1.822, 10.012], [-4.734, -0.911, 10.012], [-6.312, 1.822, 10.012], [-7.89, 4.556, 10.012], [-3.156, 1.822, 10.012], [-4.734, 4.556, 10.012], [-6.312, 7.289, 10.012], [-7.89, -6.378, 10.012], [-1.578, 4.556, 10.012], [-3.156, 7.289, 10.012], [-1.578, -0.911, 10.012], [-4.73, -4.552, 12.348], [-6.314, -1.821, 12.351], [-7.89, 0.909, 12.347], [-3.162, -1.807, 12.346], [-4.737, 0.918, 12.358], [-6.302, 3.644, 12.356], [-1.575, 0.911, 12.345], [-3.158, 3.639, 12.357], [-4.732, 6.38, 12.347], [-9.451, 3.643, 12.344], [-7.887, -4.557, 12.349], [-9.475, -1.835, 12.347], [-3.155, 9.111, 12.342], [-6.297, -5.468, 13.465], [-7.895, -2.745, 13.47], [-9.477, -0.012, 13.459], [-4.74, -2.722, 13.469], [-6.322, -0.0, 13.475], [-7.881, 2.73, 13.474], [-3.157, 0.007, 13.476], [-4.732, 2.732, 13.491], [-6.304, 5.475, 13.471], [0.015, -0.004, 13.457], [-1.571, 2.723, 13.472], [-3.16, 5.461, 13.478], [-4.737, 8.212, 13.459], [-6.31, -3.646, 14.607], [-7.916, -0.931, 14.572], [-9.459, 1.806, 14.588], [-4.747, -0.892, 14.607], [-6.322, 1.815, 14.601], [-7.864, 4.558, 14.6], [-3.142, 1.817, 14.596], [-4.733, 4.567, 14.599], [-6.315, 7.319, 14.568], [-7.86, -6.391, 14.566], [-1.585, 4.532, 14.606], [-3.172, 7.288, 14.593], [-1.569, -0.897, 14.59], [-4.714, -4.49, 16.934], [-6.381, -1.847, 16.938], [-7.947, 0.79, 16.969], [-3.194, -1.7, 16.913], [-4.794, 0.953, 16.978], [-6.237, 3.679, 16.982], [-1.431, 0.918, 16.966], [-3.144, 3.572, 16.975], [-4.814, 6.496, 16.962], [-9.343, 3.613, 16.9], [-7.827, -4.612, 16.936], [-9.551, -1.91, 16.916], [-3.159, 9.115, 16.936], [-16.398, 8.178, 19.599], [-12.554, 12.342, 19.544], [-14.865, 2.684, 19.574], [-10.936, 6.869, 19.625], [-14.465, 10.236, 19.539], [-10.625, 14.326, 19.583], [-13.001, 4.698, 19.6], [-8.973, 8.823, 19.624], [-13.718, 7.562, 19.578], [-9.803, 11.689, 19.599], [-12.169, 1.997, 19.545], [-8.263, 6.151, 19.629], [-14.105, -0.084, 19.593], [-10.253, 4.118, 19.601], [-15.703, 5.46, 19.548], [-11.696, 9.614, 19.584], [-7.802, 7.726, 21.992], [-11.78, 3.617, 21.968], [-9.385, 13.218, 21.966], [-13.313, 9.105, 21.982], [-13.726, 1.57, 21.982], [-9.79, 5.687, 21.99], [-15.285, 7.041, 21.969], [-11.352, 11.183, 21.963], [-12.906, -1.162, 21.967], [-8.997, 2.964, 21.988], [-14.53, 4.307, 21.97], [-10.563, 8.429, 21.988], [-8.6, 10.469, 21.966], [-12.542, 6.359, 21.964], [-7.009, 5.01, 21.965], [-10.958, 0.901, 21.994], [-12.537, 0.444, 24.365], [-8.592, 4.544, 24.365], [-14.115, 5.911, 24.365], [-10.17, 10.011, 24.365], [-14.51, -1.606, 24.365], [-10.565, 2.494, 24.365], [-16.088, 3.861, 24.365], [-12.143, 7.961, 24.365], [-15.299, 1.128, 24.365], [-11.354, 5.228, 24.365], [-16.877, 6.594, 24.365], [-12.932, 10.694, 24.365], [-14.904, 8.644, 24.365], [-10.959, 12.744, 24.365], [-13.326, 3.178, 24.365], [-9.381, 7.278, 24.365], [-16.482, 8.189, 26.72], [-12.537, 12.288, 26.72], [-14.904, 2.722, 26.72], [-10.959, 6.822, 26.72], [-14.51, 10.238, 26.72], [-10.565, 14.338, 26.72], [-12.932, 4.772, 26.72], [-8.987, 8.872, 26.72], [-13.721, 7.505, 26.72], [-9.776, 11.605, 26.72], [-12.143, 2.039, 26.72], [-8.198, 6.139, 26.72], [-14.115, -0.011, 26.72], [-10.17, 4.089, 26.72], [-15.693, 5.455, 26.72], [-11.748, 9.555, 26.72]]}, "structure_relaxed_by_DFT": {"cell_angstrom": [[-3.156, 10.933, 0.0], [-7.89, -8.2, 0.0], [0.0, 0.0, 32.22]], "elements": ["Ti", "Ti", "Ti", "Ti", "Ti", "Ti", "Ti", "Ti", "Ti", "Ti", "Ti", "Ti", "Ti", "C", "C", "C", "C", "C", "C", "C", "C", "C", "C", "C", "C", "C", "Ti", "Ti", "Ti", "Ti", "Ti", "Ti", "Ti", "Ti", "Ti", "Ti", "Ti", "Ti", "Ti", "Sn", "Sn", "Sn", "Sn", "Sn", "Sn", "Sn", "Sn", "Sn", "Sn", "Sn", "Sn", "Sn", "Ti", "Ti", "Ti", "Ti", "Ti", "Ti", "Ti", "Ti", "Ti", "Ti", "Ti", "Ti", "Ti", "C", "C", "C", "C", "C", "C", "C", "C", "C", "C", "C", "C", "C", "Ti", "Ti", "Ti", "Ti", "Ti", "Ti", "Ti", "Ti", "Ti", "Ti", "Ti", "Ti", "Ti", "Sn", "Sn", "Sn", "Sn", "Sn", "Sn", "Sn", "Sn", "Sn", "Sn", "Sn", "Sn", "Sn", "Al", "Al", "Al", "Al", "Al", "Al", "Al", "Al", "Al", "Al", "Al", "Al", "Sc", "Sc", "Sc", "Sc", "Al", "Al", "Al", "Al", "Al", "Al", "Al", "Al", "Al", "Al", "Al", "Al", "Sc", "Sc", "Sc", "Sc", "Al", "Al", "Al", "Al", "Al", "Al", "Al", "Al", "Al", "Al", "Al", "Al", "Sc", "Sc", "Sc", "Sc", "Al", "Al", "Al", "Al", "Al", "Al", "Al", "Al", "Al", "Al", "Al", "Al", "Sc", "Sc", "Sc", "Sc"], "positions_angstrom": [[-6.312, -3.644, 5.5], [-7.89, -0.911, 5.5], [-9.468, 1.822, 5.5], [-4.734, -0.911, 5.5], [-6.312, 1.822, 5.5], [-7.89, 4.556, 5.5], [-3.156, 1.822, 5.5], [-4.734, 4.556, 5.5], [-6.312, 7.289, 5.5], [-7.89, -6.378, 5.5], [-1.578, 4.556, 5.5], [-3.156, 7.289, 5.5], [-1.578, -0.911, 5.5], [-6.312, -5.466, 6.545], [-7.89, -2.733, 6.545], [-9.468, 0.0, 6.545], [-4.734, -2.733, 6.545], [-6.312, 0.0, 6.545], [-7.89, 2.733, 6.545], [-3.156, 0.0, 6.545], [-4.734, 2.733, 6.545], [-6.312, 5.467, 6.545], [-11.046, 2.733, 6.545], [-1.578, 2.733, 6.545], [-3.156, 5.467, 6.545], [-4.734, 8.2, 6.545], [-4.734, -4.555, 7.696], [-6.312, -1.822, 7.696], [-7.89, 0.912, 7.696], [-3.156, -1.822, 7.696], [-4.734, 0.912, 7.696], [-6.312, 3.645, 7.696], [-1.578, 0.912, 7.696], [-3.156, 3.645, 7.696], [-4.734, 6.378, 7.696], [-9.468, 3.645, 7.696], [-7.89, -4.555, 7.696], [-9.468, -1.822, 7.696], [-3.156, 9.111, 7.696], [-6.312, -3.644, 10.012], [-7.89, -0.911, 10.012], [-9.468, 1.822, 10.012], [-4.734, -0.911, 10.012], [-6.312, 1.822, 10.012], [-7.89, 4.556, 10.012], [-3.156, 1.822, 10.012], [-4.734, 4.556, 10.012], [-6.312, 7.289, 10.012], [-7.89, -6.378, 10.012], [-1.578, 4.556, 10.012], [-3.156, 7.289, 10.012], [-1.578, -0.911, 10.012], [-4.73, -4.549, 12.324], [-6.316, -1.824, 12.326], [-7.891, 0.909, 12.322], [-3.161, -1.809, 12.324], [-4.735, 0.912, 12.325], [-6.307, 3.644, 12.324], [-1.574, 0.908, 12.32], [-3.155, 3.642, 12.324], [-4.73, 6.381, 12.322], [-9.451, 3.642, 12.321], [-7.883, -4.559, 12.324], [-9.475, -1.835, 12.323], [-3.155, 9.11, 12.324], [-6.294, -5.464, 13.44], [-7.893, -2.748, 13.442], [-9.476, -0.012, 13.434], [-4.742, -2.722, 13.443], [-6.325, -0.001, 13.445], [-7.884, 2.734, 13.452], [-3.159, 0.001, 13.454], [-4.732, 2.732, 13.45], [-6.302, 5.479, 13.442], [0.016, -0.004, 13.432], [-1.568, 2.721, 13.442], [-3.153, 5.462, 13.454], [-4.736, 8.213, 13.435], [-6.309, -3.645, 14.573], [-7.915, -0.93, 14.53], [-9.46, 1.806, 14.55], [-4.754, -0.897, 14.561], [-6.317, 1.818, 14.553], [-7.863, 4.566, 14.553], [-3.147, 1.818, 14.547], [-4.732, 4.562, 14.549], [-6.311, 7.32, 14.528], [-7.859, -6.392, 14.523], [-1.576, 4.528, 14.557], [-3.17, 7.29, 14.555], [-1.566, -0.896, 14.554], [-4.698, -4.491, 16.885], [-6.387, -1.833, 16.892], [-7.947, 0.775, 16.9], [-3.19, -1.664, 16.863], [-4.793, 0.965, 16.908], [-6.219, 3.672, 16.908], [-1.419, 0.932, 16.893], [-3.151, 3.562, 16.903], [-4.819, 6.49, 16.894], [-9.305, 3.589, 16.851], [-7.826, -4.622, 16.888], [-9.586, -1.929, 16.862], [-3.162, 9.113, 16.935], [-16.393, 8.19, 19.591], [-12.586, 12.329, 19.576], [-14.86, 2.686, 19.548], [-10.952, 6.858, 19.61], [-14.46, 10.266, 19.584], [-10.63, 14.319, 19.553], [-12.996, 4.691, 19.584], [-8.972, 8.838, 19.611], [-13.724, 7.564, 19.551], [-9.819, 11.688, 19.59], [-12.147, 1.976, 19.581], [-8.247, 6.138, 19.612], [-14.1, -0.083, 19.522], [-10.251, 4.11, 19.53], [-15.705, 5.458, 19.468], [-11.7, 9.61, 19.508], [-7.798, 7.73, 21.954], [-11.78, 3.611, 21.925], [-9.381, 13.221, 21.94], [-13.311, 9.107, 21.949], [-13.73, 1.565, 21.953], [-9.792, 5.678, 21.956], [-15.29, 7.035, 21.943], [-11.362, 11.184, 21.919], [-12.905, -1.157, 21.926], [-9.005, 2.966, 21.956], [-14.537, 4.311, 21.943], [-10.574, 8.432, 21.951], [-8.603, 10.473, 21.932], [-12.548, 6.356, 21.93], [-7.009, 5.006, 21.931], [-10.96, 0.902, 22.001], [-12.542, 0.446, 24.339], [-8.596, 4.546, 24.339], [-14.12, 5.912, 24.339], [-10.175, 10.012, 24.339], [-14.514, -1.604, 24.339], [-10.569, 2.496, 24.339], [-16.092, 3.863, 24.339], [-12.147, 7.962, 24.339], [-15.303, 1.129, 24.339], [-11.358, 5.229, 24.339], [-16.881, 6.596, 24.339], [-12.936, 10.696, 24.339], [-14.909, 8.646, 24.339], [-10.964, 12.746, 24.339], [-13.331, 3.179, 24.339], [-9.386, 7.279, 24.339], [-16.487, 8.19, 26.694], [-12.542, 12.29, 26.694], [-14.909, 2.724, 26.694], [-10.964, 6.824, 26.694], [-14.514, 10.24, 26.694], [-10.569, 14.34, 26.694], [-12.936, 4.774, 26.694], [-8.991, 8.874, 26.694], [-13.725, 7.507, 26.694], [-9.78, 11.607, 26.694], [-12.147, 2.04, 26.694], [-8.202, 6.14, 26.694], [-14.12, -0.01, 26.694], [-10.174, 4.09, 26.694], [-15.698, 5.457, 26.694], [-11.753, 9.557, 26.694]]}, "run_times": ["search of a film's placings with PET-MAD (168 atoms): 68 s on 16 vCPUs (AMD EPYC).", "r²SCAN+rVV10 relaxation of a slab, 5 runs (64 to 168 atoms): 48 to 504 s each on 16 vCPUs (AMD EPYC, Intel Xeon)."]}